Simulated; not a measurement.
{"formula": "MgO", "space_group": "Fm-3m", "property": "a first look at the phonon spectrum and its stability", "method": {"name": "harmonic phonons in a learned potential, starting from the crystal as relaxed in r²SCAN", "program": "the learned potential PET-OMAD", "settings": {"potential": "PET-OMAD"}, "run_in": "PET-OMAD", "by_quantity": ["standard entropy: PET-OMAD, harmonic, on a structure that the potential relaxed and DFT didn't, at 298 K", "heat capacity: PET-OMAD, harmonic, at constant volume, on a structure that the potential relaxed and DFT didn't, at 298 K", "highest phonon at Γ without LO–TO splitting: PET-OMAD, harmonic, on a structure that the potential relaxed and DFT didn't"], "in_general": "The potential, and not DFT, relaxes the crystal. Force constants come from moving each atom in a supercell. A potential has no electric fields or spins, so the LO–TO splitting is missing. In PET-MAD, 14 of 217 non-magnetic crystals known at room temperature have imaginary modes, and nine in ten of the stable ones' entropies lie within 8% of measured ones (CRC Handbook; Robie and Hemingway, 1995). The potential gives the forces, and no DFT is run. Our own scripts relax the crystal, and find the force constants and frequencies at the calculated wavevectors. phonopy interpolates, and the scripts sum over its modes."}, "notes": ["Dispersion: every mode's frequency in cm⁻¹ along three lines from Γ, in the reciprocal axes of the conventional cell, up to the wave that doubles the primitive cell. A point with * is interpolated."], "structure": {"cell": {"a": 4.204}, "sites": [["Mg", "4a", 0, 0, 0], ["O", "4b", 0.5, 0.5, 0.5]], "relaxed_in": "r²SCAN", "starting_structure": "a measured one from the Crystallography Open Database"}, "values": {"has_no_imaginary_phonon_by_a_learned_potential": true, "lowest_optical_phonon_at_Γ_(negative_if_imaginary)_by_a_learned_potential_in_cm⁻¹": 400, "highest_phonon_at_Γ_without_the_LO_shift_by_a_learned_potential_in_cm⁻¹": 400, "lowest_phonon_among_the_waves_that_double_the_cell_(negative_if_imaginary)_by_a_learned_potential_in_cm⁻¹": 278, "most_imaginary_phonon_(negative_or_0_if_there_is_none)_by_a_learned_potential_in_cm⁻¹": 0, "top_of_the_phonon_spectrum_by_a_learned_potential_in_cm⁻¹": 669, "mean_phonon_frequency_by_a_learned_potential_in_cm⁻¹": 390, "ratio_of_the_lowest_phonon_gap's_upper_edge_to_its_lower_(1_if_there_is_no_gap)_by_a_learned_potential": 1, "zero-point_energy_by_a_learned_potential_in_meV_per_atom": 72.5, "vibrational_entropy_at_298_K_by_a_learned_potential_in_J/(K·mol_of_atoms)": 13.8, "harmonic_heat_capacity_at_298_K_by_a_learned_potential_in_J/(K·mol_of_atoms)": 18.6}, "notes_on_the_results": {"notes": ["Harmonic phonons in the learned potential PET-OMAD, which learned PBEsol, from moving each atom in a supercell at least 14 Å across. The potential itself relaxed the crystal, to 9.38 Å³ per atom, and every value here is for that structure, which DFT didn't relax. The potential has no electric fields, so a polar insulator's LO–TO splitting is missing, and the top of its spectrum may be too low.", "Stability: no mode is imaginary at the wavevectors that were calculated, and the interpolation finds none between them, though it can miss a weak instability to a uniform strain.", "At Γ the optical modes are at 400 (×3) cm⁻¹. The whole spectrum's top is 669 cm⁻¹.", "On the zone's boundary, where a wave doubles the cell, the lowest mode at each point is 278 cm⁻¹ at L and 287 cm⁻¹ at X. The softest has 100% of its kinetic energy on Mg, and moves the atoms mostly across the wavevector. Mg moves furthest.", "The spectrum has no gap wider than 6 cm⁻¹.", "The mean frequency is 390 cm⁻¹. By element it is 341 for Mg and 438 for O. At 298 K the root-mean-square displacement along one axis is 0.063 Å for Mg and 0.063 Å for O.", "The zero-point energy is 72.5 meV per atom, and the vibrational free energy, with it, is 57 meV per atom at 298 K, −11 at 600 K and −157 at 1000 K. At 298 K the entropy is 13.8 and the heat capacity at constant volume 18.6 J/(K·mol of atoms), which is 75% of 3R. These leave out anharmonicity, thermal expansion and any part of the electrons or spins.", "Along (ζ, 0, 0), ζ = 0: 0 (×3), 400 (×3); ζ = 1/4*: 137 (×2), 169, 417 (×2), 566; ζ = 1/2: 217 (×2), 321, 421 (×2), 598; ζ = 3/4*: 269 (×2), 399, 435 (×2), 549; ζ = 1: 287 (×2), 402, 444 (×2), 542.", "Along (ζ, ζ, 0), ζ = 0: as above; ζ = 1/4: 146, 175, 256, 386, 413, 657; ζ = 1/2: 264, 312, 369, 405, 456, 570; ζ = 3/4: 291, 370, 382, 413, 484, 515; ζ = 1: 287 (×2), 402, 444 (×2), 542.", "Along (ζ, ζ, ζ), ζ = 0: as above; ζ = 1/8*: 105 (×2), 170, 402 (×2), 567; ζ = 1/4*: 187 (×2), 307, 396 (×2), 668; ζ = 3/8*: 249 (×2), 373 (×2), 451, 601; ζ = 1/2: 278 (×2), 358 (×2), 522, 563."]}, "run_times": {"this_calculation": ["The learned potential PET-OMAD, relaxation, and finite-displacement phonons in a supercell (256 atoms, 12 displacements): 21 s on 4 vCPUs (AMD EPYC).", "phonopy, phonon spectrum and thermal properties from given force constants (2 atoms): 2 s on 4 vCPUs (AMD EPYC).", "phonopy, phonon dispersion from given force constants (2 atoms): 2 s on 4 vCPUs (AMD EPYC).", "Together these used 1.7 vCPU-minutes."]}}